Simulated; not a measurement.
{"formula": "Rb2P2S6", "space_group": "Immm", "property": "lattice thermal conductivity", "of": {"temperature_K": 600}, "method": {"name": "the phonons' Boltzmann equation with three-phonon, four-phonon and isotope scattering, and wave-like tunnelling between branches, on forces from r²SCAN+rVV10", "program": "The DFT code, phono3py 4.13 and FourPhonon 1.3, with our own scripts for the force constants", "known_error": "In our tests near 300 K, some in PBEsol, crystals that were too anharmonic for this method or had imaginary modes came out at 0.3 to 4 times the measured value."}, "notes": ["The crystal is taken as perfectly ordered, and any mixing of its elements on one kind of site, as in a solid solution, would usually lower the conductivity, and greatly if their masses differ widely.", "An element's sites are numbered in the order in which the structure lists them.", "Wavevectors q are in the reciprocal axes of the conventional cell.", "The remaining notes are on the crystal's structure and ground state.", "The gap in r²SCAN+rVV10 is typically 20 to 30% too narrow, by our tests."], "caution": "Some of these results are doubtful; see the notes after them.", "values": {"conductivity_W_per_m_K": null}, "structure": {"cell": {"a": 6.932, "b": 8.335, "c": 9.225}, "sites": [["Rb", "4g", 0, 0.2632, 0], ["P", "4i", 0, 0, 0.34], ["S", "4h", 0, 0.1876, 0.5], ["S", "8m", 0.2445, 0, 0.2304]], "relaxed_in": "r²SCAN+rVV10", "starting_structure": "a calculated one from the Materials Project"}, "ground_state": {"method": "r²SCAN+rVV10", "program": "dft", "energy_above_hull_meV_per_atom": 0, "magnetic_order": "none"}, "notes_on_the_results": {"notes": ["The conductivity isn't settled, since at 600 K the calculated widths of its phonons are on average 12.1% of their frequencies, and we trust this perturbation theory only up to 8%. Without four-phonon scattering, whose calculated rates are unsure once they are so high, the mean width would be 5.9%. The fitted force constants give no imaginary phonon.", "The solution itself came to 0.49 W/(m K), as a mean over directions. That and the figures below may be far off, and count as no values. In our tests, crystals that were too anharmonic mostly came out at 0.4 to 0.9 times their measured conductivities, but CuI at 4 times. The force constants were fitted to the forces in 128 randomly displaced supercells, with Born charges found by perturbation theory with r²SCAN.", "By direction, the solution came to 0.65 W/(m K) along a, 0.31 along b and 0.50 along c.", "The heat capacity is 1.49 MJ/(m³ K). In displacements as large as classical thermal motion's, the cubic forces are 26% of the harmonic ones. The strongest bonds set that figure, which says little of a loosely held atom. Over all the modes, most of which carry little heat, the phonons' widths are on average 12.1% of their frequencies, and would be 5.9% without four-phonon scattering. Four-phonon collisions make 35% of the scattering of those that carry the heat.", "Half of the heat is carried by phonons below 33 cm⁻¹, and nine tenths below 232, in a spectrum that reaches 693 and whose widest gap runs from 411 to 512. Half is carried by free paths of over 3.5 nm, in modes that hold 1.2% of the heat capacity. Half is carried by phonons that are faster than 2.0 km/s, and half by those that live longer than 1.7 ps. These medians follow whichever modes still carry the heat, so more scattering can raise them. Those figures are of the mean over directions. In the worst one, half of the heat is carried by modes that hold 0.24% of the heat capacity, and the carriers' velocities have a median component that way of 1.3 km/s, and their lifetimes a median of 3.7 ps. In the best, those are 1.1%, 1.9 km/s and 1.3 ps.", "By frequency, in steps of 100 cm⁻¹ from zero, the shares of the heat are 88, 1, 2, 2, 0 and 5%, with 2% above 600. By branch, counted from the lowest at each wavevector, the first 6 carry 16, 30, 28, 6, 3 and 2%, and the other 24 together 16%.", "These are the 8 modes with the largest shares of the heat on this mesh of 882 wavevectors, each with its number of equivalent wavevectors, its frequency, speed and lifetime, and their joint share: branch 3 at q = (0, 0, 1/7), ×2, 17 cm⁻¹, 3.3 km/s, 18 ps, 4.0%; branch 2 at q = (0, 1/7, 1/7), ×4, 12 cm⁻¹, 1.6 km/s, 42 ps, 3.9%; branch 3 at q = (1/9, 0, 0), ×2, 22 cm⁻¹, 4.0 km/s, 8.6 ps, 2.9%; branch 3 at q = (0, 1/7, 0), ×2, 15 cm⁻¹, 2.7 km/s, 18 ps, 2.8%; branch 3 at q = (1/9, 1/7, 0), ×4, 24 cm⁻¹, 3.6 km/s, 4.8 ps, 2.4%; branch 3 at q = (1/9, 0, 1/7), ×4, 25 cm⁻¹, 3.5 km/s, 5.1 ps, 2.2%; branch 2 at q = (1/9, 0, 1/7), ×4, 18 cm⁻¹, 2.5 km/s, 9.6 ps, 2.0%; branch 2 at q = (1/9, 1/7, 0), ×4, 16 cm⁻¹, 2.1 km/s, 9.8 ps, 1.6%. The modes nearest Γ also stand for the longer waves that the mesh misses, so their shares, and those of the lowest frequencies, depend on the mesh. The four-phonon rates are sampled at random, so the lifetime and share of a mode that is scattered mostly that way can be far off.", "It would be 87% higher without four-phonon scattering, the same with one isotope of each element, and the same by relaxation times, which treat every collision as resisting the flow. The rise without four-phonon scattering is more than those collisions' share suggests, partly since it rests on modes with little other scattering, which are sampled coarsely. Tunnelling between modes gives 36% of it, or 0.18 W/(m K), which is left out of the shares of the heat above. Our own correction for the longest sound waves, which phono3py's mesh samples poorly, gives 7% of the conductivity. In grains of 100 nm, whose walls scatter every phonon, it is 0.46 W/(m K), or 94% as much. Of the heat in those grains, tunnelling aside, half is carried below 36 cm⁻¹ and nine tenths below 302, and the lowest three branches carry 71%. With the bulk crystal's tunnelling, the conductivity within such a grain is 0.62 W/(m K) along a, 0.28 along b and 0.47 along c. Tunnelling isn't calculated again for the mean values without four-phonon scattering, with one isotope of each element and in grains, but is held at 0.18 W/(m K).", "By the fitted force constants, the lowest optical mode at Γ is 47 cm⁻¹, with 68% of its kinetic energy on Rb and 27% on S (22% on S2); and the lowest mode of the waves that double the cell, at q = (0, 1/2, 1/2), is 26 cm⁻¹, moving the atoms mostly along a, with 44% of its kinetic energy on S (24% on S1 and 20% on S2), 42% on Rb and 13% on P. Under 40 cm⁻¹ the fit can be off by tens of cm⁻¹, and can hide a weak instability.", "At 600 K its phonons are strongly damped. Heat then also shifts their frequencies, which is left out, and can change the value by a third or more.", "A separate calculation of its harmonic spectrum, by frozen waves, found no imaginary mode at its own wavevectors."]}, "run_times": {"this_property": ["Drawing of randomly displaced supercells: 2 s on 4 vCPUs (AMD EPYC).", "r²SCAN+rVV10 single point, 132 runs: from 6 s (40 atoms, 2×2×2 k-mesh) to 19 s (50 atoms, 12 k-points) on 16 vCPUs (AMD EPYC), summing to 24 min.", "r²SCAN DFPT permittivity and Born charges with their ground state (10 atoms, 72 k-points, further k-points of its own for the field's response): 19 s on 16 vCPUs (AMD EPYC).", "phono3py and FourPhonon, phonon Boltzmann transport with three-phonon scattering and randomly sampled four-phonon processes, after a fit of force constants to given forces (10 atoms, 882 three-phonon q-points): 2.5 min on 16 vCPUs (AMD EPYC).", "Together these used 7.1 vCPU-hours."]}}